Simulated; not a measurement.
{"formula": "C10H8Br4CdN2", "space_group": "P2_1/c", "property": "spin–orbit splittings at the band edges", "method": {"name": "r²SCAN with spin–orbit coupling", "program": "dft", "known_error": "In our tests on 11 semiconductors with no atom heavier than tellurium, r²SCAN's split-off energies were typically 5% under the measured ones (in Carrier and Wei, arXiv:cond-mat/0403409), while its gaps are usually too narrow, and its spin splittings have had only one test against measurement (Sakano et al., arXiv:1205.3005)."}, "notes": ["The bands, and so the gap, were made self-consistent with spin–orbit coupling, with no atom moved.", "The crystal has an inversion, which with time reversal keeps every level twofold, so no band's spins are split.", "Coordinates of k are in the reciprocal axes of the conventional cell.", "The remaining notes are on the crystal's structure and ground state.", "The gap in r²SCAN+rVV10 is typically 20 to 30% too narrow, by our tests."], "values": {"r²SCAN_gap_without_the_coupling_eV": 3.41, "r²SCAN_gap_with_the_coupling_eV": 3.37, "valence_top_at": "zone-boundary point k = (0, 0.5, 0.5)", "conduction_bottom_at": "zone-boundary point k = (0.5, 0, 0)", "valence_spin_splitting_meV": 0, "valence_spin_splitting_coefficient_α_eV_Å": 0, "conduction_spin_splitting_meV": 0, "conduction_spin_splitting_coefficient_α_eV_Å": 0}, "structure": {"cell": {"a": 3.908, "b": 14.681, "c": 11.835, "beta": 89.52}, "sites": [["N", "4e", 0.0057, 0.1578, 0.9517], ["H", "4e", -0.0077, 0.0868, 0.3708], ["H", "4e", 0.243, 0.7045, 0.2589], ["H", "4e", 0.2232, 0.632, 0.7011], ["H", "4e", 0.2356, 0.1958, 0.1011], ["Cd", "2a", 0, 0, 0], ["C", "4e", -0.0036, 0.1583, 0.3933], ["C", "4e", 0.1326, 0.7241, 0.1789], ["C", "4e", 0.1231, 0.685, 0.6471], ["C", "4e", 0.1308, 0.2205, 0.0223], ["C", "4e", 0.1296, 0.1876, 0.4953], ["Br", "4e", 0.3066, 0.1034, 0.6008], ["Br", "4e", 0.501, 0.5329, 0.3378]], "relaxed_in": "r²SCAN+rVV10", "starting_structure": "a measured one from the Crystallography Open Database"}, "ground_state": {"method": "r²SCAN+rVV10", "program": "dft", "energy_above_hull_meV_per_atom": 299, "magnetic_order": "none"}, "notes_on_the_results": {"notes": ["Without the coupling, neither edge is a threefold level that lies clear of the other bands, so no split-off energy is given."]}, "run_times": {"this_property": ["r²SCAN single point (50 atoms, 12 k-points): 23 s on 4 vCPUs (AMD EPYC).", "r²SCAN single point (50 atoms, 56 k-points): 16 s on 16 vCPUs (AMD EPYC).", "r²SCAN single point with band energies, 3 runs (50 atoms, 12 k-points): from 9 s (bands at 10 k-points) to 25 s (bands at 58 k-points) on 16 vCPUs (AMD EPYC), summing to 51 s.", "r²SCAN+SOC single point with band energies (50 atoms, 12 k-points, with a search for the band edges over many further k-points): 46 s on 16 vCPUs (AMD EPYC).", "Together these used 32 vCPU-minutes."]}}